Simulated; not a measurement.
{"formula": "CrPd2Pt", "space_group": "P4/mmm", "property": "magnetic ground state among collinear orders", "method": {"name": "r²SCAN", "program": "dft", "known_error": "On metals of V to Ni other than oxides and halides in our tests, it told rightly whether a magnet has a net moment or is an antiferromagnet in 82 of 96, made strong magnets' net moments 14% too large on average, and gave moments to 13 of 22 that have no magnetic order. Its competing phases and elements may have used any of our builds. Put on one zero, their energies agreed within 0.13 meV per atom in nine of ten, but about one magnetic run in fifty ended in another state."}, "notes": ["The moments are spins alone, and a site's is that within a sphere whose radius is about 0.4 of its atom's shortest bond.", "The values with spin–orbit coupling rest on a further run, with no atom moved and the spins started along c. All the others leave it out.", "r²SCAN puts the magnetic metals Cr, Fe and Co too low in energy beside many of their compounds, so one that has been made can seem unstable, most of all where that element is among its competing phases.", "Plain r²SCAN's moments in the antiferromagnetic metals that we tested were about right where the measured ones are large, but 1 to 2 μB too high where those are about 2 μB or less. Plain r²SCAN also gives moments, small or large, to many metals that have no magnetic order."], "caution": "Some of these results are doubtful; see the notes after them.", "values": {"magnetic_order": "antiferromagnetic", "kind_of_order_is_decided_in_this_method": true, "net_moment_μB_per_formula_unit": 0.0, "site_moments_μB": {"Cr": [3.37, -3.37]}, "with_spin_orbit": {"sizes_of_spin_moments_μB": {"Cr": 3.37}}, "without_it_on_the_same_k_points": {"sizes_of_spin_moments_μB": {"Cr": 3.37}}, "list_of_orders": [{"order": "the ground state's order (spins opposed in all of the Cr–Cr pairs at 3.88 Å and all at 3.90 Å)", "energy_meV_per_magnetic_atom": -130}, {"order": "parallel spins", "energy_meV_per_magnetic_atom": 0}, {"order": "spins opposed in all of the Cr–Cr pairs at 3.88 Å and none at 3.90 Å", "energy_meV_per_magnetic_atom": 40}, {"order": "spins opposed in none of the Cr–Cr pairs at 3.88 Å and all at 3.90 Å", "energy_meV_per_magnetic_atom": 48}]}, "structure": {"cell": {"a": 3.898, "c": 3.894}, "sites": [["Cr", "1a", 0, 0, 0], ["Pd", "2e", 0, 0.5, 0.5], ["Pt", "1c", 0.5, 0.5, 0]], "relaxed_in": "r²SCAN", "starting_structure": "a calculated one from the Alexandria database"}, "ground_state": {"method": "r²SCAN", "program": "dft", "energy_above_hull_meV_per_atom": 12}, "notes_on_the_results": {"notes": ["By their coarse meshes of k-points, the list's energies can be several meV off.", "Spins are opposed in all of the Cr–Cr pairs at 3.90 Å and in none at 5.51 Å. The spins form alternating (111) layers, 2.2 Å apart.", "This is the lowest state found from six collinear starts. The list's distances and energies, per Cr, are from rougher runs with fewer k-points, on the structure relaxed from parallel spins. With the two compared states relaxed and with the full k-points, this state lies 92 meV per Cr below parallel spins. The list leaves out further states, from +55 up."]}}